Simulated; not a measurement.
{"formula": "NaCl", "space_group": "Fm-3m", "property": "the optical frequencies, with the atoms that move in each", "method": {"name": "lattice dynamics at Γ, starting from the crystal as relaxed in B3LYP", "program": "our DFT code", "run_in": "B3LYP", "as_run": ["Our DFT code calculated the vibrations at Γ by perturbation theory in B3LYP, for the relaxed crystal."], "in_general": "The harmonic frequencies at the zone centre of the primitive cell are calculated in the ground state's own method and magnetic order, for a metal or an insulator. They leave out the longitudinal shift, anharmonicity and the rest of the zone, so they can't show that a crystal is stable. Against 15 or more crystals' measurements, r²SCAN's and HSE06's highest frequency was typically 2 or 3% off, more if soft. Our DFT code gives the force constants, or VASP the forces on displaced atoms, from which our own scripts take them. The scripts impose the crystal's symmetry and the acoustic sum rule, and find the modes."}, "notes": ["Our DFT code calculated the vibrations at Γ by perturbation theory in B3LYP, for the relaxed crystal."], "structure": {"cell": {"a": 5.696}, "sites": [["Na", "4a", 0, 0, 0], ["Cl", "4b", 0.5, 0.5, 0.5]], "relaxed_in": "B3LYP", "starting_structure": "a measured one from the Crystallography Open Database"}, "values": {"lowest_optical_vibration_at_Γ_in_cm⁻¹": 148, "highest_vibration_at_Γ_without_the_longitudinal_shift_in_cm⁻¹": 148}, "notes_on_the_results": {"notes": ["Optical vibrations at Γ in cm⁻¹: 148 (×3). Its kinetic energy is 61% Na and 39% Cl. In a polar crystal these are the transverse frequencies.", "Each element's frequency in cm⁻¹, if one of its atoms moved in every primitive cell, all in step, with the other atoms held, as a root mean square over sites and directions: Na 115 and Cl 93. The root mean square of all the frequencies at Γ, with the three acoustic ones as zero, is 105 cm⁻¹."]}, "run_times": {"this_calculation": ["Our DFT code, B3LYP DFPT Γ-point phonons with their ground state (2 atoms, 6×6×6 k-mesh): 14 s on 16 vCPUs (Intel Xeon)."]}}